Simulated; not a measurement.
{"fragment": "SiCl2CH3", "formula": "SiCH3Cl2", "face": "CsCl-type RuSi(110)", "about": "Part of a network of reactions for the thermal atomic layer deposition of RuSi on itself. The slab was cut from the crystal at rev-vdW-DF2's lattice (a = 2.931 Å), and is 6.3 Å thick, with its lowest 50% of atoms held and Ru and Si outermost. In rev-vdW-DF2 it had the lowest surface energy of 8 endings of 5 low-index faces that aren't polar, each in its smallest cell, at chemical potentials midway between those of the film's equilibria with its two neighbouring solids. In rev-vdW-DF2's tests of this slab with Cl, CO and an adatom, a finer k-mesh than the energies' moved an energy of adsorption by up to 0.03 eV (1.5%), a wider cell (where the site was the same) by 0.02 eV (1.1%), and more held layers by 0.04 eV (2.2%), where the percentages are of those energies' mean size. The film is taken to be this form of the crystal, though it may grow in another, or be amorphous.", "method": "Plane-wave PAW DFT. rev-vdW-DF2 made the structures and vibrations, from starts that learned potentials proposed, and r²SCAN+rVV10, optB88-vdW and RPBE are single points on those structures. optB88-vdW is close kin to rev-vdW-DF2, so their agreement shows little, and RPBE has no dispersion, so it binds large fragments too weakly. A star marks what is adsorbed. Each fragment is alone in its cell on a clean face, where a film that grows is crowded and rough. Energies are electronic, with no zero-point energy unless they say so. The slab is Ru32Si32, with its lowest 32 atoms held, in a cell of 0.97 nm² by 25 Å, with a dipole correction. Its k-mesh is 2×2 shifted for structures and 3×3 for energies, which are extrapolated from a Gaussian smearing of 0.2 eV. Each energy had a search for lower electronic states. rev-vdW-DF2's also tested for a magnet, and the other methods have spin only where it found one. Free molecules and solids were relaxed in rev-vdW-DF2 too, in cells and meshes of their own, and each method has one cutoff for them and the slab. Atoms count as bonded within 1.22 times the sum of their covalent radii plus 0.1 Å, and hollows of different stacking aren't told apart. Wavenumbers are with the slab held still, so by the reduced mass the stretch of a bond to one of its atoms is too low, by up to about half where that atom is much the lighter.", "search": "The learned potential PET-MAD relaxed 56 starts, which were made by docking it at random sites. It then tried 32 changes to the lowest. Another learned potential relaxed 96 more starts. DFT relaxed 3 of the proposed structures.", "known_errors": ["Against 9 binding energies of H, O and small molecules on Ru, Rh and Ir, derived from measurements, the mean absolute error was 0.33 eV (29% of the mean size) in rev-vdW-DF2, 0.49 (43%) in r²SCAN+rVV10, 0.33 (29%) in optB88-vdW and 0.29 (25%) in RPBE. In rev-vdW-DF2, all of them were too strong. RPBE's error is mostly that of NH₃ and two alkanes, which it binds too weakly or not at all. In rev-vdW-DF2, 7 differences between them of over 0.2 eV (0.61 on average) were 25% off, and 100% had the right sign. So rev-vdW-DF2 missed our pass mark (0.2 eV and 25%, with differences under 50% off and 85% right in sign). Trends between faces are barely tested. No measured case had a halogen, a precursor or a large ligand, or was on Mo or a compound.", "A random 75 early fragments were searched again, about three times as hard and from another seed. In rev-vdW-DF2 that found a state over 0.1 eV lower (3% of a mean formation energy) in 6 of them, by at most 0.8 eV. The larger ones among them had had about 50 to 65 starts on PET-MAD, where later ones have 112."], "formation_energy_eV": {"reaction": "CH4(g) + SiH4(g) + 2 HCl(g) → SiCl2CH3* + 3.5 H2(g)", "rev-vdW-DF2": -2.92, "r²SCAN+rVV10": -3.05, "optB88-vdW": -2.96, "RPBE": -1.64, "range": "1.41 eV, 53% of their mean size (0.13 eV without RPBE)", "signs": "agree"}, "in_rev-vdW-DF2": {"bonded": "Si to 1 Ru; Cl to 1 Ru", "bonds_to_the_slab_Å": {"Si5–Ru(s)": [2.37], "Cl7–Ru(s)": [2.56]}, "own_bonds_Å": {"C1–H2": 1.1, "C1–H3": 1.1, "C1–H4": 1.1, "C1–Si5": 1.87, "Si5–Cl6": 2.1, "Si5–Cl7": 2.23}, "bader_charge_e": -0.04, "bader_charges_e": {"C1": -0.72, "H2": 0.02, "H3": 0.04, "H4": 0.03, "Si5": 2.0, "Cl6": -0.75, "Cl7": -0.65}, "work_function_eV": {"clean": 5.14, "with_it": 5.11}, "d_band_centre_of_the_bonded_atoms_when_clean_eV": -1.33, "largest_move_of_a_slab_atom_Å": 0.11, "wavenumbers_cm-1": "34 52 68 112 146 170 176 184 204 286 343 473 688 758 780 1225 1392 1392 2934 3015 3030", "structure_Å": "C1 0.00 0.00 3.47; H2 -0.60 0.84 3.08; H3 0.38 0.25 4.47; H4 -0.65 -0.89 3.54; Si5 1.41 -0.38 2.30; Cl6 2.60 -1.76 3.36; Cl7 2.66 1.46 2.49; Ru(s) 1.15 -0.69 -0.04; Ru(s) 2.83 1.69 -0.05"}, "run_times": ["a search for a fragment's poses with the learned potential PET-MAD (71 atoms): 135 s on 16 vCPUs (AMD EPYC).", "relaxations with a learned potential, and not DFT (71 atoms): 11 s on one shared H100.", "rev-vdW-DF2 relaxation of a slab, 4 runs (64 to 71 atoms): 22 to 262 s each on 16 vCPUs (AMD EPYC).", "rev-vdW-DF2 single point on a slab, with a search for lower electronic states, 3 runs (64 to 71 atoms): 13 to 284 s each on 16 vCPUs (AMD EPYC).", "r²SCAN+rVV10 single point on a slab, with a search for lower electronic states, 2 runs (64 to 71 atoms): 79 to 133 s each on 16 vCPUs (AMD EPYC).", "optB88-vdW single point on a slab, with a search for lower electronic states, 2 runs (64 to 71 atoms): 22 to 59 s each on 16 vCPUs (AMD EPYC).", "RPBE single point on a slab, with a search for lower electronic states, 2 runs (64 to 71 atoms): 19 to 37 s each on 16 vCPUs (AMD EPYC).", "rev-vdW-DF2 force constants of an adsorbate by finite differences in the DFT code, 2 runs (71 atoms): 268 to 383 s each on 16 vCPUs (AMD EPYC)."]}